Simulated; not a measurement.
{"formula": "ErPO4", "space_group": "I4_1/amd", "property": "the electronic and static permittivities, Born charges and optical vibrations at Γ", "method": {"name": "the dielectric response, starting from the crystal as relaxed in r²SCANh", "program": "our DFT code", "run_in": "r²SCANh", "as_run": ["Our DFT code calculated the response to a field and the vibrations at Γ by perturbation theory in r²SCANh, for the relaxed crystal."], "by_quantity": ["birefringence: r²SCANh, of the electrons alone, at long wavelengths; in size", "refractive index: r²SCANh, of the electrons alone, at long wavelengths"], "in_general": "Perturbation theory gives the electronic permittivity and, except in most magnets, the Born charges. Where it can't take the ground state's functional, another stands in. Harmonic vibrations give the ions' part. Against measurements, r²SCAN's electronic permittivity was typically 5% off (HSE06's 2%), at worst 31% high or 66% low, and the top frequency 3%. Across 120 crystals, r²SCAN's static permittivity was typically 4% off below 20, and 21% above. Our DFT code gives the electrons' response and force constants. A repeat uses VASP. Our own scripts take slopes where runs give only forces or Berry phases, impose symmetry and sum rules, find the modes, and apply Gonze and Lee's formulas.", "caveats": ["Our PAW files hold the 4f electrons of Er in the core, as those of a trivalent ion, so its 4f moments and levels are left out unless a method treats that shell by name."]}, "notes": ["Our DFT code calculated the response to a field and the vibrations at Γ by perturbation theory in r²SCANh, for the relaxed crystal."], "values": {"electronic_permittivity": 3.03, "static_permittivity": 8.2, "refractive_index": 1.742, "birefringence": 0.09, "lowest_optical_vibration_at_Γ_in_cm⁻¹": 121, "highest_vibration_at_Γ_without_the_longitudinal_shift_in_cm⁻¹": 1083, "highest_vibration_at_Γ_with_the_longitudinal_shift_in_cm⁻¹": 1211}, "structure": {"origin_choice": 2, "cell": {"a": 6.82, "c": 5.961}, "sites": [["Er", "4a", 0, 0.75, 0.125], ["P", "4b", 0, 0.25, 0.375], ["O", "16h", 0, 0.0743, 0.214]], "relaxed_in": "r²SCANh", "starting_structure": "a measured one from the Crystallography Open Database"}, "notes_on_the_results": {"notes": ["Electronic permittivity ε∞, with the ions held: 2.93 in the plane of a and b and 3.25 along c, with a mean of 3.03. Well below the gap and above the vibrations, the mean gives a refractive index of 1.742, and the birefringence is 0.090, with the higher index for a field along c.", "Born charges in e, as means over directions: Er +3.89, P +3.73 (principal values +3.41, +3.41 and +4.36), O −1.91 (principal values −2.87, −1.79 and −1.06).", "Static permittivity, with the ions free and the cell held: 7.84 in the plane of a and b and 8.98 along c, with a mean of 8.22. Of the 5.18 that the ions add to the mean, 2.46 comes from the vibration at 205 cm⁻¹ (kinetic energy 48% O, 35% Er and 17% P), 1.54 from that at 270 cm⁻¹ (54% O, 35% Er and 10% P) and 0.51 from that at 1009 cm⁻¹ (59% O and 41% P). The polar vibrations' mean frequency, weighted by what each adds and taken over inverse squares, is 251 cm⁻¹.", "Optical vibrations at Γ, without the longitudinal shift, run from 121 to 1083 cm⁻¹, and number 33. The lowest one's kinetic energy is 100% O, and the highest one's 61% O and 39% P. With the field that a long polar wave brings, the highest frequency in any direction is 1211 cm⁻¹, and that vibration's kinetic energy is 53% O and 47% P."]}, "run_times": {"this_calculation": ["Our DFT code, r²SCANh DFPT Γ-point phonons with their ground state (12 atoms, 4×4×4 k-mesh): 4.2 min on 16 vCPUs (AMD EPYC).", "Our DFT code, r²SCANh single point (12 atoms, 3×3×3 k-mesh): 10 s on 16 vCPUs (Intel Xeon).", "Our DFT code, r²SCANh DFPT permittivity and Born charges with their ground state (12 atoms, 3×3×3 k-mesh): 40 s on 16 vCPUs (AMD EPYC).", "Together these used 80 vCPU-minutes."]}}